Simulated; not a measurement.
{"material": "amorphous Zr₉₁Hf₉ oxide", "family": "optical oxide films and glasses", "design": {"base": "Zr", "second": "Hf", "second_percent": 9, "third": null, "third_percent": 0, "fourth": null, "fourth_percent": 0}, "nominal_atomic_percent": {"Hf": 3.0, "O": 66.67, "Zr": 30.33}, "method": "One cell of this glass, which learned potentials quenched from the melt and DFT then relaxed. One cell's values scatter about the glass's. Springs kept the hot anions from pairing. So fast a quench leaves more disorder than a real glass has, and the composition may really crystallise or unmix. VASP then calculated the cells in r²SCAN+rVV10 at one k-point, without spin. A cell counts as relaxed if no force is over 0.15 eV/Å. A learned potential proposes how the ions follow a strain or a field, and directions in which it slides are pinned. That can leave one cell's modulus a fifth too high. The moduli are Voigt's averages, an upper bound. Neighbours are counted within 1.32 times the cation's usual distance to its three nearest anions, and their means are over the cations. The mean bond length averages each kind of bond's median. The formation energy is from the elements' crystals and molecules, whose runs had their own cutoff and k-meshes, with no correction. The electrons' responses are plain r²SCAN's. The spectrum is of independent electrons on a finer mesh, with the empty bands raised by HSE06's shift. Tauc's line is fitted where α is 30,000 to 200,000 per cm, and no gap is given where it ends well below the cells' lowest transitions. The index is at 633 nm, from ε∞ in a finite field, with that spectrum's dispersion.", "check_against_measurements": {"summary": "Against measurements on dense films and bulk glasses of oxides and oxynitrides, this method's mean error, and its root-mean-square error in a change, were: density 1% low and 5% (45 cases); Young's modulus 18% low and 21% (29 cases); index 1% high and 3% (34 cases); dielectric constant κ 3% low and 37% (76 cases); Tauc gap 13% low and 23% (31 cases, and 1 with no value). Over amorphous materials of all sorts, they were 1% high and 2% for 50 bond lengths, and 1% high and 13% for 53 coordination numbers. No formation energy or thermal conductivity was compared.", "properties": {"density": {"bar": "met", "least_change_taken_as_resolved": "12%"}, "Young's modulus": {"bar": "missed, with an error in a change of 21% (23% among films), against a bar of 11% and 64% for predicting no change", "least_change_taken_as_resolved": "26%"}, "refractive index": {"bar": "missed, with an error in a change of 4.1% among films, against a bar of 3.5% and 19% for predicting no change", "least_change_taken_as_resolved": "7%"}, "dielectric constant κ": {"bar": "missed, with an error in a change of 37% (45% among films), against a bar of 15% and 90% for predicting no change", "least_change_taken_as_resolved": "57%"}, "Tauc gap": {"bar": "missed, with an error in a change of 23%, against a bar of 9% and 39% for predicting no change", "least_change_taken_as_resolved": "26%"}, "mean bond length": {"bar": "missed, with an error in a change of 2.7% among films, against a bar of 2% and 22% for predicting no change", "least_change_taken_as_resolved": "4%"}, "mean coordination number": {"bar": "missed, with an error in a change of 13% (15% among films), against a bar of 10% and 69% for predicting no change", "least_change_taken_as_resolved": "17%"}}}, "known_limit": "In the comparison with measurements, five of nine films with much La or Zr had a calculated κ of 1.6 to 1.8 times the measured one, though two of LaLuO₃ had a third too little. So a rise in κ that comes from adding either may not be real.", "atoms_in_the_cell": {"Hf": 3, "O": 66, "Zr": 30}, "density_g_per_cm3": 5.91, "youngs_modulus_gpa": 154.729, "mean_coordination": 6.455, "mean_bond_length_angstrom": 2.125, "formation_energy_ev_per_atom": -3.674, "static_dielectric_constant": 23.417, "refractive_index": 2.195, "tauc_gap_ev": 5.043, "bulk_modulus_gpa": 140.27, "shear_modulus_gpa": 58.781, "electronic_dielectric_constant": 4.654, "hse06_gap_between_levels_at_gamma_ev": 5.095, "failures": [], "structure_from_the_learned_potential": {"cubic_cell_side_angstrom": 10.69, "positions_angstrom": {"Hf": [[2.629, 4.345, 6.007], [10.357, 2.781, 4.887], [1.857, 5.895, 3.225]], "O": [[0.815, 3.623, 6.375], [3.492, 7.566, 10.455], [6.237, 1.053, 3.512], [5.343, 9.29, 8.779], [6.236, 3.971, 2.878], [0.046, 3.729, 1.725], [5.362, 2.112, 7.918], [3.817, 2.923, 2.05], [5.867, 4.05, 10.616], [6.332, 0.957, 0.835], [9.118, 3.07, 6.568], [1.742, 9.906, 1.153], [8.567, 0.026, 6.784], [2.373, 8.462, 8.109], [3.998, 3.205, 5.039], [8.328, 3.79, 0.982], [8.691, 3.398, 9.141], [1.065, 1.695, 3.662], [7.259, 5.42, 5.931], [7.517, 7.877, 6.858], [1.362, 2.045, 0.345], [1.208, 10.673, 9.127], [6.191, 6.608, 9.28], [0.31, 0.612, 5.978], [7.142, 0.759, 8.924], [10.199, 8.377, 5.64], [2.199, 6.328, 5.42], [0.258, 2.314, 8.551], [5.07, 8.878, 3.384], [2.377, 5.065, 1.473], [3.665, 0.5, 3.622], [9.472, 0.727, 9.811], [10.157, 5.95, 6.33], [6.626, 4.388, 8.152], [8.996, 3.794, 3.712], [2.846, 3.371, 7.864], [7.981, 8.843, 4.179], [1.347, 5.903, 8.079], [6.512, 2.766, 5.586], [7.866, 8.967, 9.56], [5.64, 6.599, 1.432], [3.168, 0.694, 6.159], [8.929, 1.345, 4.216], [4.321, 10.014, 0.392], [9.044, 6.03, 8.795], [3.909, 5.515, 3.647], [3.958, 2.351, 10.069], [6.63, 9.121, 1.341], [5.665, 10.485, 6.368], [2.396, 7.839, 3.075], [2.479, 8.942, 5.55], [3.646, 5.046, 10.057], [4.511, 5.128, 6.772], [5.858, 6.715, 4.417], [8.938, 1.356, 1.496], [0.124, 6.595, 2.464], [4.694, 7.847, 6.479], [9.488, 9.072, 0.962], [8.305, 6.382, 3.468], [1.366, 4.12, 4.043], [0.827, 7.636, 10.593], [3.473, 0.189, 8.804], [0.257, 9.818, 3.617], [0.343, 4.496, 9.949], [10.324, 8.754, 8.23], [8.499, 6.402, 0.63]], "Zr": [[4.961, 1.38, 5.216], [2.485, 9.329, 10.11], [4.659, 3.888, 8.741], [9.498, 7.747, 9.818], [5.701, 4.558, 4.698], [10.302, 4.428, 7.905], [8.68, 6.922, 5.424], [0.54, 8.66, 1.994], [7.74, 2.367, 2.802], [6.064, 6.436, 7.233], [1.009, 7.551, 6.793], [5.23, 0.828, 9.698], [1.895, 0.081, 4.63], [5.092, 10.578, 2.254], [4.572, 4.631, 1.397], [3.946, 7.55, 4.524], [6.789, 7.674, 2.867], [10.028, 2.63, 10.688], [3.78, 9.61, 7.134], [8.121, 10.543, 0.334], [9.317, 10.158, 4.854], [1.844, 2.856, 2.188], [10.324, 0.249, 8.014], [7.069, 9.67, 7.683], [9.328, 5.191, 2.143], [1.852, 5.881, 10.087], [2.175, 1.848, 9.14], [7.393, 2.579, 7.526], [5.431, 8.0, 10.573], [7.605, 4.972, 10.045]]}}, "structure_relaxed_by_dft": {"cubic_cell_side_angstrom": 10.674, "positions_angstrom": {"Hf": [[2.627, 4.339, 6.007], [10.349, 2.78, 4.872], [1.86, 5.882, 3.228]], "O": [[0.819, 3.609, 6.362], [3.485, 7.559, 10.448], [6.22, 1.054, 3.521], [5.324, 9.265, 8.761], [6.225, 3.965, 2.87], [0.038, 3.71, 1.725], [5.351, 2.118, 7.895], [3.83, 2.884, 2.02], [5.864, 4.034, 10.589], [6.322, 0.964, 0.844], [9.11, 3.068, 6.551], [1.731, 9.911, 1.171], [8.54, 0.054, 6.777], [2.36, 8.45, 8.113], [3.986, 3.202, 5.025], [8.305, 3.778, 0.98], [8.675, 3.383, 9.126], [1.074, 1.695, 3.662], [7.262, 5.409, 5.915], [7.517, 7.869, 6.844], [1.363, 2.04, 0.335], [1.207, 10.661, 9.11], [6.175, 6.587, 9.265], [0.297, 0.622, 5.965], [7.121, 0.751, 8.915], [10.181, 8.376, 5.63], [2.205, 6.313, 5.4], [0.252, 2.306, 8.526], [5.055, 8.86, 3.376], [2.376, 5.026, 1.474], [3.65, 0.486, 3.632], [9.456, 0.716, 9.796], [10.157, 5.939, 6.305], [6.627, 4.386, 8.125], [8.987, 3.792, 3.707], [2.841, 3.385, 7.858], [7.963, 8.84, 4.158], [1.365, 5.885, 8.056], [6.506, 2.768, 5.575], [7.83, 8.932, 9.558], [5.646, 6.578, 1.419], [3.158, 0.697, 6.168], [8.916, 1.347, 4.202], [4.314, 10.0, 0.393], [9.024, 6.023, 8.76], [3.914, 5.515, 3.612], [3.954, 2.363, 10.046], [6.62, 9.113, 1.34], [5.654, 10.461, 6.365], [2.382, 7.836, 3.072], [2.462, 8.922, 5.558], [3.657, 5.055, 10.044], [4.511, 5.117, 6.748], [5.85, 6.709, 4.432], [8.933, 1.349, 1.5], [0.125, 6.574, 2.47], [4.682, 7.831, 6.481], [9.467, 9.052, 0.969], [8.279, 6.368, 3.454], [1.367, 4.11, 4.035], [0.826, 7.632, 10.584], [3.471, 0.195, 8.802], [0.245, 9.815, 3.61], [0.351, 4.482, 9.934], [10.303, 8.741, 8.211], [8.504, 6.391, 0.613]], "Zr": [[4.946, 1.378, 5.227], [2.472, 9.324, 10.116], [4.664, 3.894, 8.724], [9.477, 7.731, 9.802], [5.692, 4.554, 4.694], [10.298, 4.411, 7.891], [8.674, 6.904, 5.41], [0.537, 8.639, 2.005], [7.721, 2.367, 2.799], [6.07, 6.427, 7.219], [1.011, 7.548, 6.779], [5.221, 0.842, 9.702], [1.879, 0.081, 4.634], [5.072, 10.578, 2.26], [4.568, 4.62, 1.397], [3.94, 7.552, 4.525], [6.771, 7.664, 2.863], [10.006, 2.62, 10.671], [3.772, 9.595, 7.14], [8.116, 10.522, 0.35], [9.289, 10.148, 4.847], [1.849, 2.852, 2.172], [10.313, 0.257, 7.995], [7.059, 9.657, 7.684], [9.311, 5.181, 2.136], [1.86, 5.873, 10.065], [2.173, 1.856, 9.118], [7.397, 2.569, 7.507], [5.429, 7.994, 10.554], [7.593, 4.962, 10.023]]}}, "run_times": ["melt and quench on the learned potential PET-MAD-S 1.6 (with VASP's single points, to correct its pressure), 6 runs (99 atoms): 3,370 to 7,354 s each on 4 vCPUs (AMD EPYC, Intel Xeon).", "r²SCAN+rVV10 relaxation in VASP, 6 runs (99 atoms): 320 to 938 s each on 16 vCPUs (AMD EPYC, Intel Xeon).", "r²SCAN response to a field in VASP, 4 runs (99 atoms): 1,298 to 2,286 s each on 16 vCPUs (AMD EPYC, Intel Xeon).", "r²SCAN+rVV10 force constants in VASP, 4 runs (99 atoms): 503 to 773 s each on 16 vCPUs (AMD EPYC).", "r²SCAN+rVV10 elastic constants in VASP, 6 runs (99 atoms): 793 to 1,262 s each on 16 vCPUs (AMD EPYC, Intel Xeon).", "HSE06 levels in VASP, 4 runs (99 atoms): 181 to 412 s each on 16 vCPUs (AMD EPYC, Intel Xeon).", "r²SCAN optical spectrum in VASP, 4 runs (99 atoms): 625 to 1,554 s each on 16 vCPUs (AMD EPYC, Intel Xeon)."]}